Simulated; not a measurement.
{"formula": "Cu5Te6", "space_group": "C2/m", "property": "Bader charges", "method": {"name": "r²SCAN, with Bader's analysis of the density", "program": "our DFT code", "known_error": "In our tests on over 100 crystals, our DFT code's and VASP's mean charges of an element differed by 0.01 e in the median, and by about 0.3 e at most, in perchlorates, where our DFT code's match a calculation with all the electrons."}, "notes": ["A Bader charge is not an oxidation state: in a salt it's usually smaller, and in an alloy it also counts how the atoms share the space.", "Our own script averages the atoms' charges, and gives any maximum of the density on a bond between two like atoms of a non-metal or metalloid to those atoms.", "Electrons between the atoms, as in an electride, count as an atom's unless the density has a maximum there.", "The values leave out spin–orbit coupling."], "caution": "The crystal's structure or ground state is in some doubt; see the notes after the results.", "values": {"mean_charges_e": {"Cu": 0.25, "Te": -0.21}, "mean_basin_volumes_Å3": {"Cu": 13.4, "Te": 29.6}}, "structure": {"cell": {"a": 6.646, "b": 11.588, "c": 6.76, "beta": 109.72}, "sites": [["Cu", "2a", 0, 0, 0], ["Cu", "4g", 0, 0.3288, 0], ["Cu", "4h", 0, 0.1646, 0.5], ["Te", "4i", 0.2469, 0, 0.7754], ["Te", "8j", 0.236, 0.1728, 0.2545]], "relaxed_in": "r²SCAN", "starting_structure": "a calculated one from the Alexandria database"}, "ground_state": {"method": "r²SCAN", "program": "our DFT code", "energy_above_hull_meV_per_atom": 105, "magnetic_order": "none"}, "notes_on_the_results": {"notes": ["The remaining notes are on the crystal's structure and ground state.", "Started from a learned potential's guess instead, DFT relaxes the crystal into another form, with space group C2/m and 25.34 Å³ per atom, which is 9 meV per atom lower, and which the energy above the hull doesn't count."]}, "run_times": {"this_property": ["Our DFT code, r²SCAN single point with Bader charges (11 atoms, 420 k-points): 23 s on 16 vCPUs (Intel Xeon)."]}}